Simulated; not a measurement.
{"formula": "Na5V3F12", "space_group": "P-62m", "property": "magnetic ground state among collinear orders", "method": {"name": "r²SCAN+U (U = 1 eV on V)", "program": "dft", "known_error": "On oxides and halides with a U in our tests, it told rightly whether a magnet has a net moment or is an antiferromagnet in 158 of 184, missed measured ordered moments by 0.3 μB on average, and gave an order to 10 of 11 that really have none. Its competing phases and elements may have used any of our builds. Put on one zero, their energies agreed within 0.13 meV per atom in nine of ten, but about one magnetic run in fifty ended in another state."}, "notes": ["The moments are spins alone, and a site's is that within a sphere whose radius is about 0.4 of its atom's shortest bond.", "The polarisation is averaged over about 0.1 eV."], "caution": "Some of these results are doubtful; see the notes after them.", "structure": {"cell": {"a": 9.414, "c": 3.188}, "sites": [["Na", "2c", "1/3", "2/3", 0], ["Na", "3f", 0.2953, 0, 0], ["V", "3g", 0.6699, 0, 0.5], ["F", "3f", 0.5353, 0, 0], ["F", "3f", 0.8081, 0, 0], ["F", "6k", 0.2016, 0.4468, 0.5]], "relaxed_in": "r²SCAN+U (U = 1 eV on V)", "starting_structure": "a calculated one from the Alexandria database"}, "values": {"magnetic_order": "ferromagnetic", "kind_of_order_is_decided_in_this_method": false, "net_moment_μB_per_formula_unit": 8.0, "magnetisation_T": 0.38, "site_moments_μB": {"V": 2.01}, "spin_polarisation_at_fermi_level_percent": 100, "whole_band_gap_of_the_insulating_spin_eV": 7.94, "list_of_orders": [{"order": "parallel spins", "energy_meV_per_magnetic_atom": 0}, {"order": "spins opposed in none of the V–V pairs at 3.19 Å, 2/3 at 5.38 Å and 1/3 at 5.46 Å", "energy_meV_per_magnetic_atom": 0.1}, {"order": "spins opposed in none of the V–V pairs at 3.19 Å, 2/3 at 5.38 Å and 2/3 at 5.46 Å", "energy_meV_per_magnetic_atom": 0.2}, {"order": "spins opposed in none of the V–V pairs at 3.19 Å, none at 5.38 Å and 2/3 at 5.46 Å", "energy_meV_per_magnetic_atom": 0.2}, {"order": "spins opposed in all of the V–V pairs at 3.19 Å, none at 5.38 Å and none at 5.46 Å", "energy_meV_per_magnetic_atom": 49}]}, "ground_state": {"method": "r²SCAN+U", "program": "dft", "energy_above_hull_meV_per_atom": 13}, "notes_on_the_results": {"notes": ["By their coarse meshes of k-points, the list's energies can be several meV off.", "The magnetic order is undecided, since the lowest states are too close to rank with confidence. One of them has opposed spins and no net moment, and the values are for another.", "This is the lowest state found from ten collinear starts. The list's distances and energies, per V, are from rougher runs with fewer k-points, on the structure relaxed from parallel spins. With the full k-points, and relaxed only where that promised a gain, the best other state lies 0.1 meV per V higher. The best other state turns over less often than the simplest orders do, as with two layers up and two down, or unevenly, as with one spin in four. Against parallel spins, the lowest of the simplest lies at +48 meV per V with the full k-points. The list leaves out further states, from +18.4 up.", "The electrons with a U may settle in several states, and this is the lowest that a search found in this cell.", "It is a half-metal, with its gap in the minority spin.", "The crystal comes out as a metal with its U, which suits insulators: a U favours moments, and an order of charges or orbitals that would open a gap can be missed."]}}